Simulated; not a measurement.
{"title": "Selective deposition: a molecule's loss from a full layer of BuPO₃H₂ [butylphosphonic acid] on amorphous TiO₂ with 4.1 OH per nm², by heat", "notation": "A star marks what is bound to the surface. Where an atom or a bond is called the face's, it may be the layer's.", "scope": "Only a few sorts of loss were searched, and “the by-product” is whatever leaves the layer. The molecule's going back as it came isn't among them. A step that takes a proton of the face's was tried only for a molecule with one nearby. No other isomer of what leaves was searched.", "series": [{"series": "Selective deposition: a molecule's loss from a layer of BuPO₃H₂ [butylphosphonic acid] on each surface, by heat", "what_changes": "the surface"}, {"series": "Selective deposition: a molecule's loss from a layer of each inhibitor on amorphous TiO₂ with 4.1 OH per nm², by heat", "what_changes": "the inhibitor"}], "method": {"slab": "The slab is a free film of fixed area, which a learned potential quenched from the melt and r²SCAN+rVV10 relaxed. Its lower part is held, and its back is bare. r²SCAN+rVV10 chose the places of three split water molecules on top, and found none of the potential's annealed forms lower. It carries a layer of PC₄H₁₀O₃ from BuPO₃H₂, held by O–Ti bonds, in place of some of the face's OH (BuPO₃H₂ + OH* → PC₄H₁₀O₃* + H₂O), with 5 in the cell, or 3.4 per nm². Learned potentials proposed that packing, and it's full by our own criterion. For each sort of loss up to three molecules were tried, from the half that the potential finds better held (or the nearest pairs, for a disulfide), and the easiest is given. A weaker one may go sooner, and the last ones later. For this record DFT relaxed all but the 47 held atoms of the slab's 197 (Ti₃₆P₅C₂₀H₅₁O₈₅), in a periodic cell of 13.00 by 13.00 Å at 120° (1.46 nm²) that is 32.5 Å high.", "dft": "Plane-wave PAW DFT, with a cutoff of 540 eV (around which the plane waves fade out), the Γ point alone, Gaussian smearing of 0.01 eV and a dipole correction. Each gas is one molecule in a box, at the same cutoff. Structures were converged on r²SCAN+rVV10's own forces, to 0.03 eV/Å unless a doubt says otherwise, by our optimiser, in which a learned potential only chooses the next point. Each energy is then a single point with a search for lower electronic states, magnetic ones included. The values in HSE06-D3(BJ), optB88-vdW, rev-vdW-DF2 and ωB97M-V are such single points on r²SCAN+rVV10's structures, and not those methods' own minima or saddles.", "search_for_reactions": "The sorts of reaction were chosen by rule, from the molecule's groups and the face's sites. Each was searched with the potential PET-MAD (PET-MAD-S 1.6, learned from r²SCAN without spin), with D3(BJ) added, from many conformers at a few sites of each kind, by climbing from half-made bonds and by driving them. DFT followed the likeliest paths of the likeliest sorts, going by their tops and by how firmly their products are held. A product is its own path's, where one was joined, and a lower one may lie at another site. No barrier was searched for between the layer and a path's own start. A lower path, or another reaction altogether, may exist.", "warnings": "The optimiser's points go through the program's interface for dynamics, which can warn of a trajectory's energy whenever the search jumps to an unrelated structure. A real change of electronic state at a given structure shows against its single point, and is then listed as a doubt.", "states": "All of these are r²SCAN+rVV10's, unless a key names another method. An atom's number is its place in the cell, and a bonded neighbour is any atom within about 1.3 times the sum of the covalent radii, which at a saddle can be a mere contact. A slab's gap and edges are those of the whole thin slab at its k-points, surface states and underside included, so they aren't the material's own. Where a molecule has no bound empty level, its LUMO is a state of its box. The dipole is the whole cell's, and is positive where its positive end is on top. Positions are those of the molecule and the atoms that hold it, with the vacuum along +z."}, "known_errors": ["This method's transition states missed our check against measurements: r²SCAN+rVV10 put 18 of 19, mostly of small molecules on silicon and metals, lower against the gas than experiments do, and was off by 0.38 eV on average (76% of their mean size, or 3.7 decades in a rate at 250 °C), and rev-vdW-DF2 by 0.30 eV (59%). A second check judged r²SCAN+rVV10's mean errors by pass marks that we fixed beforehand. Its measurements are mostly of small molecules, and its desorptions mostly of weakly bound ones, near 200 K. The 55 free-energy barriers to desorption from metals were 22% off, mostly too high, which passes, but is no better than guessing one value for all (rev-vdW-DF2 was 30% off, mostly too low, and misses). Without Au and Ag r²SCAN+rVV10's error is 32%, which would miss. The 31 on bare oxides and graphite were 18% off, which passes (rev-vdW-DF2 was 29% off, and misses). The 20 prefactors of desorption were 1.5 decades off, mostly too high, which only just passes, but is no better than guessing one value for all. The 16 free-energy barriers to a first reaction on metals were 26% off, mostly too low, which misses (rev-vdW-DF2 was 26% off, mostly too low, and misses). The 14 free-energy barriers to a layer's decomposition on metals were 51% off, mostly too high, which misses, and is no better than guessing one value for all (rev-vdW-DF2 was 50% off, and misses). The worst was four times too high, in a perfect layer that left its fragments no free site, and 3 more layers gave no value. The 10 chances that a precursor reacts at a collision were 4.2 decades off, too high in 8, which misses, and is no better than guessing one value for all (rev-vdW-DF2 was 4.0 decades off, too high in 8, and misses). About half of those references are our estimates from the dose that saturates a face, whereas the calculation is for its best site. The 12 chances that H₂ or CH₄ reacts at a collision with a metal were 1.6 decades off, too high in 12, which passes (rev-vdW-DF2 was 1.0 decades off, too high in 10, and passes). The 43 full layers' densities were 27% off, which misses. On metals the outcome was right for 42 of 43 molecules that react on heating, and 18 of 27 that leave whole, which misses. Another 5 of its slowest cases hadn't ended. No rate was checked for a precursor of Mo, Ru or Hf, on a native oxide, or for any precursor on a layer.", "Outside the rates, energies are electronic ones, extrapolated to no smearing, with no zero-point, thermal or entropy terms and no spin–orbit coupling. They hold for this slab and coverage, and the slab's size wasn't varied for this case.", "The layer is one small, perfect patch, and its neighbours' rearranging adds noise to every energy. A molecule beside a gap, a step or an earlier loss may go much sooner. One that has made further bonds to the face or to its neighbours, which this layer leaves out, may go much later.", "These are calculated steps on ideal slabs, and no forecast of whether or where a film grows, even where the methods agree. A rule that we built on such steps called 22 of 50 published cases of selective deposition rightly (44%), where always saying “no selectivity” gets 25."], "doubts": ["Some of these results are doubtful; see the notes after them."], "reactions": [{"sort": "desorption of a molecule that has taken a proton back", "equation": "BuPO₃H₂* → BuPO₃H₂", "reacting_bonds": {"where_the_product's_search_began": "from its site, for the second molecule that was tried", "bonds_to_break": ["O150–Ti99"]}, "outcome": "No path for this step was found, so the barrier is unknown. The search ended thus: “The path has a hump, at which no saddle was found.” The product is the lowest that a separate search with the potential found, relaxed by DFT. DFT relaxed another start at this site to a minimum with the by-product still adsorbed, and that gives the products on the surface. No way to it was joined. The molecule has only to desorb, and the structure that would stand in for its top lies far below the products, so the step is taken to be uphill all the way.", "values": [{"quantity": "reaction energy with all the products on the surface, from the surface before it", "eV": {"r²SCAN+rVV10": 1.3, "HSE06-D3(BJ)": 1.19, "optB88-vdW": 1.19, "rev-vdW-DF2": 1.09, "ωB97M-V": 1.31}, "agreement": "The slab's 5 methods with dispersion agree on the sign, and span 0.22 eV, or 17% of r²SCAN+rVV10's value."}, {"quantity": "reaction energy with the by-product in the gas, from the surface before it", "eV": {"r²SCAN+rVV10": 2.79, "HSE06-D3(BJ)": 2.86, "optB88-vdW": 2.93, "rev-vdW-DF2": 2.52, "ωB97M-V": 2.85}, "agreement": "The slab's 5 methods with dispersion agree on the sign, and span 0.41 eV, or 15% of r²SCAN+rVV10's value."}, {"quantity": "desorption energy of the by-product, which includes the surface's relaxation afterwards, with no barrier searched for", "eV": {"r²SCAN+rVV10": 1.49, "HSE06-D3(BJ)": 1.68, "optB88-vdW": 1.74, "rev-vdW-DF2": 1.43, "ωB97M-V": 1.54}, "agreement": "The slab's 5 methods with dispersion agree on the sign, and span 0.31 eV, or 21% of r²SCAN+rVV10's value."}], "states": [{"state": "the surface after the step", "is": "a minimum", "bonded_neighbours_Å": {"Ti99": "O11 1.75, O88 1.88, O71 1.89, O113 1.94, O50 2.04"}, "bader_charges_e": {"Ti99": 2.33}, "gap_eV": {"r²SCAN+rVV10": 2.5, "HSE06-D3(BJ)": 3.75}, "band_edges_from_the_vacuum_eV": {"r²SCAN+rVV10": {"highest_filled": -6.57, "lowest_empty": -4.07}, "HSE06-D3(BJ)": {"highest_filled": -7.36, "lowest_empty": -3.61}}, "dipole_e_Å": 0.74}, {"state": "the leaving gas", "is": "a molecule of PC₄H₁₁O₃", "bonded_neighbours_Å": {"O150": "P148 1.47"}, "bader_charges_e": {"O150": -1.54}, "homo_lumo_gap_eV": {"r²SCAN+rVV10": 6.82, "HSE06-D3(BJ)": 7.37}}, {"state": "the products together on the surface", "bonded_neighbours_Å": {"Ti99": "O11 1.76, O71 1.86, O88 1.91, O113 1.91, O50 2.04", "O150": "P148 1.47"}, "bader_charges_e": {"Ti99": 2.33, "O150": -1.52}, "gap_eV": {"r²SCAN+rVV10": 2.34, "HSE06-D3(BJ)": 3.56}, "dipole_e_Å": 0.87}], "positions_Å": {"the surface after the step": "O11 -1.09 9.20 14.09; O50 0.44 6.82 13.80; O71 -1.65 6.84 15.50; O88 1.49 8.75 15.18; Ti99 -0.28 8.11 15.20; O113 -0.38 8.65 17.06"}}], "other_sorts_that_were_searched": [{"sort": "loss of its tail with a proton of the face's", "equation": "C₄H₁₁O₃P* + H* → C₄H₁₀ + H₂O₃P*", "outcome": "The potential ranked it behind those above, so DFT didn't follow it."}], "rates": {"about": "Rates are by transition-state theory, from each named method's energies on r²SCAN+rVV10's structures, with a value for each temperature. The spread is the range of the methods' logarithms. rev-vdW-DF2 and optB88-vdW are close kin, so their agreement shows little. Gases are ideal, with their translation, rigid rotation, symmetry number and spin. Calculated vibrations are r²SCAN+rVV10's harmonic ones, of the whole molecule and of the surface's light atoms that it engages. A small imaginary one counts as real, and any under 50 cm⁻¹ is raised to that. Every site is taken to cover 0.2 nm², to match the calculated one, to ignore its neighbours and to trap each molecule that strikes it while it's empty. Desorption follows from that by detailed balance. “At once” marks a constant over kT/h, about 10¹³ s⁻¹, where this theory fails and no spread is given. A reaction's rate is how fast an unreacted site is converted for good, if that were its only reaction. A layer's group that leaves as a molecule counts as lost only once it's in the gas. Tunnelling, other conformers and a weakly bound molecule's free gliding are left out, so the spread isn't the whole error. These are single steps on an ideal face, and not rates of growth.", "celsius": [150, 250, 350, 450], "reactions": [{"equation": "BuPO₃H₂* → BuPO₃H₂", "note": "Its energy is taken to rise all the way to its products, with no transition state.", "vibrations": "calculated", "desorption_of_its_by_product": {"log10_prefactor_per_second_at_250_C": 19.7, "arrhenius_activation_energy_eV_at_250_C": {"r²SCAN+rVV10": 1.39, "rev-vdW-DF2": 1.32, "optB88-vdW": 1.64, "HSE06-D3(BJ)": 1.57, "ωB97M-V": 1.43}, "log10_rate_constant_per_second": {"r²SCAN+rVV10": [3.1, 6.3, 8.4, 10.0], "rev-vdW-DF2": [3.9, 6.9, 9.0, 10.4], "optB88-vdW": [0.2, 3.9, 6.4, 8.3], "HSE06-D3(BJ)": [0.9, 4.5, 7.0, 8.7], "ωB97M-V": [2.6, 5.9, 8.1, 9.7], "spread": [3.7, 3.0, 2.6, 2.1]}}, "log10_rate_per_site_per_second": {"r²SCAN+rVV10": [-11.5, -5.2, -1.0, 2.0], "rev-vdW-DF2": [-8.2, -2.5, 1.2, 4.0], "optB88-vdW": [-13.1, -6.5, -2.1, 1.1], "HSE06-D3(BJ)": [-12.3, -5.9, -1.6, 1.5], "ωB97M-V": [-12.1, -5.8, -1.5, 1.6], "spread": [4.9, 4.0, 3.3, 2.9]}}]}, "notes_on_the_results": {"doubts": ["This is one patch of 1.5 nm² of one glass, whose sites differ from each other and from other patches'. It has a hollow about 5 Å deep. In r²SCAN+rVV10 its three water molecules gain 1.35, 1.05 and 0.44 eV in turn, so the last is too weakly bound to stay even in moist air, and the second would probably desorb in a hot, dry reactor.", "The layer is crowded, in that its weakest molecule gains 0.8 eV less than a lone one in r²SCAN+rVV10. Any one molecule's loss can relieve that, so a fast loss may only thin the layer."]}, "run_times": ["r²SCAN+rVV10 relaxation, with the learned potential PET-MAD choosing the steps, 3 runs (178 to 197 atoms): 91 to 111 s each on 16 vCPUs (AMD EPYC).", "r²SCAN+rVV10 single point, with a search for lower electronic states, 6 runs (178 to 197 atoms): 126 to 238 s each on 16 vCPUs (AMD EPYC).", "search for the step's paths with the learned potential PET-MAD and D3(BJ), 2 runs (197 atoms): 3,387 to 12,735 s each on 32 vCPUs (Intel Xeon).", "r²SCAN+rVV10 search for saddles and their ends in the DFT code, with the learned potential PET-MAD choosing the steps (197 atoms): 13,175 s on 16 vCPUs (AMD EPYC).", "search for the lowest product with the learned potential PET-MAD and D3(BJ) (197 atoms): 544 s on 32 vCPUs (AMD EPYC).", "r²SCAN+rVV10 relaxation of a molecule in the DFT code, with the learned potential PET-MAD choosing the steps (19 atoms): 113 s on 8 vCPUs (Intel Xeon).", "r²SCAN+rVV10 single point of a molecule in the DFT code, with a search for lower electronic states (19 atoms): 119 s on 8 vCPUs (Intel Xeon).", "r²SCAN+rVV10 search near a path's top in the DFT code, with the learned potential PET-MAD choosing the steps (197 atoms): 454 s on 16 vCPUs (AMD EPYC).", "r²SCAN+rVV10 search near a path's top in the DFT code, with the learned potential PET-MAD choosing the steps (197 atoms): 66 s on one H200.", "rev-vdW-DF2 single point, with a search for lower electronic states, 4 runs (178 to 197 atoms): 89 to 146 s each on 16 vCPUs (AMD EPYC, Intel Xeon).", "optB88-vdW single point, with a search for lower electronic states, 4 runs (178 to 197 atoms): 74 to 106 s each on 16 vCPUs (AMD EPYC).", "HSE06-D3(BJ) single point, with a search for lower electronic states, 3 runs (178 to 197 atoms): 20 to 26 s each on one H200.", "ωB97M-V single point, with a search for lower electronic states, 3 runs (178 to 197 atoms): 50 to 51 s each on one H200.", "rev-vdW-DF2 single point of a molecule in the DFT code, with a search for lower electronic states (19 atoms): 65 s on 8 vCPUs (Intel Xeon).", "optB88-vdW single point of a molecule in the DFT code, with a search for lower electronic states (19 atoms): 72 s on 8 vCPUs (Intel Xeon).", "HSE06-D3(BJ) single point of a molecule in the DFT code, with a search for lower electronic states (19 atoms): 10 s on one H200.", "ωB97M-V single point of a molecule in the DFT code, with a search for lower electronic states (19 atoms): 14 s on one H200.", "r²SCAN+rVV10 force constants by finite differences in the DFT code (19 atoms): 1,330 s on 8 vCPUs (Intel Xeon).", "r²SCAN+rVV10 force constants by finite differences in the DFT code, 6 runs (197 atoms): 887 to 3,319 s each on 16 vCPUs (AMD EPYC, Intel Xeon).", "HSE06-D3(BJ) single point, with a search for lower electronic states (197 atoms): 799 s on 16 vCPUs (Intel Xeon).", "ωB97M-V single point, with a search for lower electronic states (197 atoms): 2,020 s on 16 vCPUs (AMD EPYC)."]}